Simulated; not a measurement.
{"formula": "MgPaPuO6", "space_group": "P-31c", "property": "orbital make-up of the electronic states", "method": {"name": "r²SCAN+U (U = 1 eV on Pu), with Löwdin's projections of the states", "program": "dft", "known_error": "We haven't tested it with a U on an f shell, and without a U another choice of orbitals often changes a share by 10 to 60% of itself, and typically moves a centre by 0.1 eV, or by 0.3 for an early metal's d and 0.7 for a metal's p."}, "notes": ["The DFT code projects the states on free atoms' orbitals, made orthogonal by Löwdin's method, and our own script averages over energy, so counts and shares are approximate.", "A shell's centre is the mean energy of the middle 80% of its filled states, over all its element's atoms, and its marks are the means around their 10% and 90% points. Its count includes its share of the bonds, so a formally empty shell has one too.", "What a shell has below the lowest energy that is counted, as in the 2s bands of N, O and F, is left out, so its count can be short.", "Energies are from the valence-band top, and states are counted down to −12 eV. A shell may have gaps between its marks, so its centre is a mean and needn't be a level. Weight in a distant band can pull a mark far out, and the centre too.", "The U lowers the filled states of the shell that it acts on and raises the empty ones, so these figures depend on its size.", "In reality the 5f states of Pa and Pu are much changed by spin–orbit coupling and by correlation, which are left out, so their figures are only a rough guide.", "The shares of the highest filled and the lowest empty state are means over any states that are degenerate with them. Those within 0.3 eV can differ, since a flatter band nearby can outweigh that state.", "The rest of the states lies in shells that aren't named, such as most elements' outer s, or in no orbital, as between the atoms. Most metals' empty p shells aren't projected on, so their neighbours' counts and shares take in part of that weight.", "The d shells of Pa and Pu are wide enough to take in part of the neighbours' states, so their weight in the filled states can be too high.", "The remaining notes are on the crystal's structure and ground state.", "Few compounds of Pa have been made, so a missing competing phase is likelier than usual.", "With spin–orbit coupling a gap in r²SCAN+U is usually too narrow, so it needn't be nearer the real one than the gap without.", "r²SCAN+U can choose the wrong magnetic order, or give one to a crystal that really has none."], "caution": "The crystal's structure or ground state is in some doubt; see the notes after the results.", "structure": {"cell": {"a": 5.375, "c": 9.644}, "sites": [["Mg", "2c", "1/3", "2/3", 0.25], ["Pa", "2b", 0, 0, 0], ["Pu", "2d", "2/3", "1/3", 0.25], ["O", "12i", 0.0042, 0.3365, 0.1315]], "relaxed_in": "r²SCAN+U (U = 1 eV on Pu)", "starting_structure": "a calculated one from the Alexandria database"}, "values": {"filled_shells": {"Pa 6d": {"electrons_per_atom": 1.5, "centre_eV": -3.25, "lower_mark_eV": -4.3, "upper_mark_eV": -1.4}, "Pa 5f": {"electrons_per_atom": 1.4, "centre_eV": -2.01, "lower_mark_eV": -3.3, "upper_mark_eV": -0.8}, "Pu 6d": {"electrons_per_atom": 1.5, "centre_eV": -3.39, "lower_mark_eV": -4.4, "upper_mark_eV": -1.8}, "Pu 5f": {"electrons_per_atom": 4.6, "centre_eV": -1.68, "lower_mark_eV": -3.2, "upper_mark_eV": -0.3}, "O 2p": {"electrons_per_atom": 4.7, "centre_eV": -2.28, "lower_mark_eV": -4.0, "upper_mark_eV": -0.7}}, "shares_within_0.3_eV_of_the_valence_band_top_percent": {"O 2p": 62, "Pu 5f": 30, "Pa 5f": 3, "Pa 6d": 1, "the rest": 4}, "shares_within_0.3_eV_of_the_conduction_band_bottom_percent": {"Pu 5f": 83, "O 2p": 8, "Pa 5f": 5, "Pa 6d": 1, "the rest": 2}, "shares_of_the_highest_filled_state_percent": {"O 2p": 59, "Pu 5f": 31, "Pa 5f": 8, "the rest": 3}, "shares_of_the_lowest_empty_state_percent": {"Pu 5f": 92, "O 2p": 4, "Pa 6d": 2, "the rest": 2}, "other_spins_edge_below_the_valence_band_top_eV": 0.09, "other_spins_edge_above_the_conduction_band_bottom_eV": 0.43, "top_and_bottom_have_opposite_spins": false}, "ground_state": {"method": "r²SCAN+U", "program": "dft", "energy_above_hull_meV_per_atom": 101, "magnetic_order": "ferromagnetic", "kind_of_order_is_decided_in_this_method": false}, "notes_on_the_results": {"notes": ["The remaining notes are on the crystal's structure and ground state.", "The ground state's moments on plutonium are the spins alone, without the orbital moments that spin–orbit coupling brings. The real moments on plutonium, and their order, may be quite different, or they may vanish.", "The magnetic order is undecided, since the lowest states are too close to rank with confidence.", "The gap depends on the order: in r²SCAN+U and on the same k-points, another state, with opposed spins and no net moment, has a gap that is 0.11 eV wider.", "The electrons with a U may settle in several states, and this is the lowest that a search found in this cell."]}, "run_times": {"this_property": ["r²SCAN+U single point with density of states (18 atoms, 108 k-points, 864-point k-mesh for the density of states, spin-polarised): 86 s on 16 vCPUs (Intel Xeon)."]}}